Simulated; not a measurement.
{"formula": "MgSb2F8", "space_group": "C2/m", "property": "spin–orbit splittings at the band edges", "method": {"name": "r²SCAN with spin–orbit coupling", "program": "dft", "known_error": "In our tests on 11 semiconductors with no atom heavier than tellurium, r²SCAN's split-off energies were typically 5% under the measured ones (in Carrier and Wei, arXiv:cond-mat/0403409), while its gaps are usually too narrow, and its spin splittings have had only one test against measurement (Sakano et al., arXiv:1205.3005)."}, "notes": ["The bands, and so the gap, were made self-consistent with spin–orbit coupling, with no atom moved.", "The crystal has an inversion, which with time reversal keeps every level twofold, so no band's spins are split.", "Coordinates of k are in the reciprocal axes of the conventional cell.", "The remaining notes are on the crystal's structure and ground state.", "The gap of a halide in r²SCAN+rVV10 is typically 25 to 35% too narrow, by our tests."], "values": {"r²SCAN_gap_without_the_coupling_eV": 4.49, "r²SCAN_gap_with_the_coupling_eV": 4.43, "valence_top_at": "near k = (0.02, 0.35, −0.5)", "conduction_bottom_at": "near k = (0.02, 0.29, 0.49)", "valence_spin_splitting_meV": 0, "valence_spin_splitting_coefficient_α_eV_Å": 0, "conduction_spin_splitting_meV": 0, "conduction_spin_splitting_coefficient_α_eV_Å": 0}, "structure": {"cell": {"a": 9.532, "b": 7.482, "c": 4.726, "beta": 108.58}, "sites": [["Mg", "2a", 0, 0, 0], ["Sb", "4i", 0.3019, 0, 0.5841], ["F", "4i", 0.1209, 0, 0.7491], ["F", "4i", 0.3842, 0, 0.2379], ["F", "8j", 0.1495, 0.1682, 0.2886]], "relaxed_in": "r²SCAN+rVV10", "starting_structure": "a calculated one from the Alexandria database"}, "ground_state": {"method": "r²SCAN+rVV10", "program": "dft", "energy_above_hull_meV_per_atom": 90, "magnetic_order": "none"}, "notes_on_the_results": {"notes": ["Without the coupling, neither edge is a threefold level that lies clear of the other bands, so no split-off energy is given."]}, "run_times": {"this_property": ["r²SCAN single point, 2 runs (11 atoms): 6 s (60 k-points) and 12 s (252 k-points) on 4 vCPUs (AMD EPYC).", "r²SCAN single point with band energies (11 atoms, 60 k-points, bands at 119 k-points): 7 s on 16 vCPUs (AMD EPYC).", "r²SCAN single point with band energies, 2 runs (11 atoms, 60 k-points): 7 s (bands at 31 k-points) and 10 s (bands at 45 k-points) on 4 vCPUs (AMD EPYC).", "r²SCAN+SOC single point with band energies (11 atoms, 60 k-points, with a search for the band edges over many further k-points): 12 s on 16 vCPUs (AMD EPYC).", "Together these used 7.4 vCPU-minutes."]}}